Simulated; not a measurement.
{"formula": "AcAg2BSe4", "space_group": "I222", "property": "orbital make-up of the electronic states", "method": {"name": "r²SCAN, with Löwdin's projections of the states", "program": "our DFT code", "known_error": "In our tests on 61 crystals, our DFT code and VASP agreed within 0.05 eV on a centre and 1 point on a share nine times in ten, but another choice of orbitals often changes a share by 10 to 60% of itself, and typically moves a centre by 0.1 eV, or by 0.3 for an early metal's d and 0.7 for a metal's p."}, "notes": ["Our DFT code projects the states on free atoms' orbitals, made orthogonal by Löwdin's method, and our own script averages over energy, so counts and shares are approximate.", "A shell's centre is the mean energy of the middle 80% of its filled states, over all its element's atoms, and its marks are the means around their 10% and 90% points. Its count includes its share of the bonds, so a formally empty shell has one too.", "Energies are from the valence-band top, and states are counted down to −12 eV, or −17 for Ac 6d, B 2p and Se 4p. A shell may have gaps between its marks, so its centre is a mean and needn't be a level. Weight in a distant band can pull a mark far out, and the centre too.", "The shares of the highest filled and the lowest empty state are means over any states that are degenerate with them. Those within 0.3 eV can differ, since a flatter band nearby can outweigh that state.", "The rest of the states lies in shells that aren't named, such as most elements' outer s, or in no orbital, as between the atoms. Most metals' empty p shells aren't projected on, so their neighbours' counts and shares take in part of that weight.", "The d shell of Ac is wide enough to take in part of the neighbours' states, so its weight in the filled states can be too high.", "The f shell of Ac is empty in the free atom, so its count is mixed in from other states, and its weight in the filled states depends much on the projection.", "r²SCAN puts the empty f levels of Ac too low, so their share of the lowest empty states can be too high.", "These states are calculated without spin–orbit coupling, which would split Se 4p.", "The remaining notes are on the crystal's structure and ground state.", "r²SCAN puts Cu's and Ag's filled d levels too high, so such a compound's gap is typically 0.6 to 1.1 eV too narrow, and can close."], "values": {"filled_shells": {"Ag 4d": {"electrons_per_atom": 9.8, "centre_eV": -4.85, "lower_mark_eV": -5.9, "upper_mark_eV": -3.3}, "Ac 6d": {"electrons_per_atom": 1.8, "centre_eV": null, "lower_mark_eV": null, "upper_mark_eV": -2.4}, "Ac 5f": {"electrons_per_atom": 0.4, "centre_eV": -3.51, "lower_mark_eV": -6.4, "upper_mark_eV": -1.7}, "B 2p": {"electrons_per_atom": 2.3, "centre_eV": null, "lower_mark_eV": null, "upper_mark_eV": -3.4}, "Se 4p": {"electrons_per_atom": 4.5, "centre_eV": -4.07, "lower_mark_eV": -6.9, "upper_mark_eV": -1.8}}, "shares_within_0.3_eV_of_the_valence_band_top_percent": {"Se 4p": 75, "Ag 4d": 21, "B 2p": 1, "the rest": 3}, "shares_within_0.3_eV_of_the_conduction_band_bottom_percent": {"Ac 6d": 46, "Se 4p": 12, "Ac 5f": 4, "Ag 4d": 3, "B 2p": 1, "the rest": 34}, "shares_of_the_highest_filled_state_percent": {"Se 4p": 77, "Ag 4d": 21, "the rest": 1}, "shares_of_the_lowest_empty_state_percent": {"Ac 6d": 56, "Se 4p": 10, "Ac 5f": 3, "Ag 4d": 3, "the rest": 27}}, "structure": {"cell": {"a": 6.872, "b": 6.948, "c": 7.723}, "sites": [["Ag", "4i", 0, 0, 0.2033], ["Ac", "2b", 0.5, 0, 0], ["B", "2d", 0, 0.5, 0], ["Se", "8k", 0.1799, 0.3259, 0.1482]], "relaxed_in": "r²SCAN", "starting_structure": "a calculated one from the Alexandria database"}, "ground_state": {"method": "r²SCAN", "program": "our DFT code", "energy_above_hull_meV_per_atom": 21, "magnetic_order": "none"}, "notes_on_the_results": {"notes": ["Part of Ac 6d lies far down, among the s bands, which pull its lower mark down to −13.6 eV, and can pull its centre too, which comes out at −5.00 eV, so neither is given as a value.", "Part of B 2p lies far down, among the s bands, which pull its lower mark down to −14.2 eV, and can pull its centre too, which comes out at −7.32 eV, so neither is given as a value."]}, "run_times": {"this_property": ["Our DFT code, r²SCAN single point with density of states (8 atoms, 6×6×6 k-mesh, 12×12×12 k-mesh for the density of states): 62 s on 16 vCPUs (Intel Xeon)."]}}